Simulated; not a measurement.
{"formula": "SrCa2LaTe4", "space_group": "P2/m", "property": "optical response and colour of a metal", "method": {"name": "r²SCAN+rVV10", "program": "dft", "known_error": "In our tests on 21 metals, its reflectance near 633 nm missed the measured one by 4 percentage points in the median, but by 19 to 28 in copper, TiN and AuAl₂, and in an earlier test by 38 in VN."}, "notes": ["The spectrum is that of independent particles, without local fields or spin–orbit coupling. The free electrons' damping isn't calculated, but taken as 0.1 eV. The transitions between bands are smeared by 0.1 eV, and their lifetimes, which would smooth peaks and dips, are left out.", "A reflectance is a flat surface's at normal incidence, and the colour is that of its mirror reflection in daylight. They and ε are means over polarisations. The film is free-standing and has that mean ε, and the sunlight is AM1.5G. The sphere is far smaller than the wavelength, and a value for a range is a mean over photon energy.", "r²SCAN+rVV10 misplaces the f levels of La, so the transitions from or to them are unreliable.", "The lowest plasmon is taken as the first energy at which ε₁ rises through zero with an ε₂ under 2, or under 5 if that zero is sharp. The strongest peak of energy loss can lie far higher."], "values": {"unscreened_plasma_energy_of_free_electrons_eV": 2.87, "least_unscreened_plasma_energy_over_polarisations_eV": 2.71, "polarisation_of_plasmon_and_onset": "none, as they are those of the mean ε", "lowest_plasmon_eV": 1.09, "interband_onset_eV": 0.78, "width_of_clear_window_above_plasmon_eV": 0.0, "reflectance_percent": {"450 nm": 23, "550 nm": 17, "633 nm": 14, "650 nm": 13}, "permittivity_at_633_nm": {"ε1": 4.7, "ε2": 0.57}, "interband_ε2": {"0.5 eV": 0.11, "0.75 eV": 0.8, "1 eV": 1.1, "1.25 eV": 1.5, "1.5 eV": 1.1, "2 eV": 0.46, "3 eV": 2.2, "5 eV": 6.9}, "colour_CIELAB": {"L*": 48, "a*": 0, "b*": -12, "C*": 12}, "sunlight_absorbed_by_an_opaque_piece_percent": 76, "daylight_through_a_10_nm_film_percent": 89, "width_of_hyperbolic_range_eV": 0.0, "absorption_of_a_small_sphere_in_water_um2_per_um3": {"400 to 700 nm": 1.8, "700 to 1350 nm": 11}, "mean_interband_ε2_from_800_to_2500_nm": 1.0}, "structure": {"cell": {"a": 7.888, "b": 4.537, "c": 7.909, "beta": 109.31}, "sites": [["Sr", "1a", 0, 0, 0], ["Ca", "1e", 0.5, 0.5, 0], ["Ca", "1g", 0.5, 0, 0.5], ["La", "1f", 0, 0.5, 0.5], ["Te", "2m", 0.2602, 0, 0.7516], ["Te", "2n", 0.2611, 0.5, 0.2565]], "relaxed_in": "r²SCAN+rVV10", "starting_structure": "a calculated one from the Alexandria database"}, "ground_state": {"method": "r²SCAN+rVV10", "program": "dft", "energy_above_hull_meV_per_atom": 37, "magnetic_order": "none"}, "notes_on_the_results": {"notes": ["The free electrons' plasma energy is 2.87 eV (3.0 along b, 2.9 at 54° from a and 2.7 at 34° from c). With the transitions between bands, the lowest plasmon lies at 1.09 eV, where the mean ε₁ rises through zero and ε₂, with the free electrons' part, is 1.7.", "Up to 8 eV, the mean ε₂ of the transitions between bands has local peaks of 1.6 at 1.3 eV, 8.3 at 4.4 eV and 9.8 at 5.5 eV. It first reaches 1 at 0.78 eV. It is over 1 at the plasmon, so no clear window, in which it would stay under 1, opens there.", "At 633 nm, depending on the polarisation, the reflectance runs from 11 to 15%, a contrast of 3 points by the unrounded values.", "Between 0.5 and 5 eV, a small sphere of it in water absorbs with its most prominent peak at 0.91 eV, where its cross-section for each volume is 46 μm² per μm³ and ε is −3.4 + 1.4i for the polarisation that absorbs most. The sphere's plasmon needs ε₁ near −3.5 and a small ε₂.", "From 6.53 eV to 7.09 eV, ε₁ is negative for one polarisation and positive for another, and that is the widest of several such stretches. But to count as hyperbolic it has to be larger in size than ε₂ in both, and no such range is 0.05 eV wide. Within that stretch it comes nearest at 7.00 eV, where ε is −0.93 + 7.0i at 46° from c and 0.45 + 6.7i at 27° from a."]}, "run_times": {"this_property": ["r²SCAN+rVV10 single point with independent-particle optics (8 atoms, 240 k-points, 120-point k-mesh for the optics, 153 bands, k·p interpolation between the k-points): 46 s on 16 vCPUs (AMD EPYC)."]}}